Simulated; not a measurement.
{"formula": "MgHg2Te3", "space_group": "Cmc2_1", "property": "infrared spectrum", "method": {"name": "r²SCAN+rVV10, from the harmonic vibrations at Γ and the Born charges, with the response to a field in r²SCAN", "program": "dft", "known_error": "In our tests of r²SCAN on 200 measured infrared and Raman lines of 41 crystals, half of the frequencies were within 1.6% and nine in ten within 7%, soft ones worst, but no intensity was compared with a measurement."}, "notes": ["By symmetry, the optical modes are 8A2, seen in Raman spectra alone; and 9A1 + 7B1 + 9B2, seen in both Raman and infrared spectra.", "Only a few kinds of bond are examined in naming a mode's motion, so it may also stretch others.", "The lines are at their harmonic, transverse frequencies. Stability away from Γ wasn't calculated. Intensities are areas, averaged over directions and for a mole of the formula as it's written. A relative one has the largest as 100, and is null where symmetry forbids the line. Brackets give the direction of the field that is absorbed. Only the main shares of the kinetic energy are given.", "The values leave out spin–orbit coupling.", "The remaining notes are on the crystal's structure and ground state.", "Without spin–orbit coupling, a narrow gap in r²SCAN+rVV10 of a compound of Sb, Te, Hg or Tl can be too wide as well as too narrow.", "With spin–orbit coupling a gap in r²SCAN+rVV10 is usually too narrow, so it needn't be nearer the real one than the gap without."], "caution": "Some of these results are doubtful; see the notes after them.", "values": {"infrared_active_lines": 25, "strongest_line_cm-1": 250, "its_intensity_km_per_mol": 200, "total_intensity_km_per_mol": 1066, "highest_polar_longitudinal_frequency_cm-1": 262, "lines": [{"frequency_cm-1": 17, "symmetry": "A1 (∥ c)", "relative_intensity": 0, "raman_active": true, "kinetic_energy": "Hg 72%, Te 28%"}, {"frequency_cm-1": 19, "symmetry": "A2", "relative_intensity": null, "raman_active": true, "kinetic_energy": "Hg 67%, Te 31%"}, {"frequency_cm-1": 25, "symmetry": "B1 (∥ a)", "relative_intensity": 0, "raman_active": true, "kinetic_energy": "Hg 82%, Te 18%"}, {"frequency_cm-1": 27, "symmetry": "A2", "relative_intensity": null, "raman_active": true, "kinetic_energy": "Hg 80%, Te 20%"}, {"frequency_cm-1": 33, "symmetry": "A1 (∥ c)", "relative_intensity": 1, "raman_active": true, "kinetic_energy": "Hg 67%, Te 29%"}, {"frequency_cm-1": 34, "symmetry": "B1 (∥ a)", "relative_intensity": 4, "raman_active": true, "kinetic_energy": "Hg 65%, Te 30%"}, {"frequency_cm-1": 36, "symmetry": "B2 (∥ b)", "relative_intensity": 1, "raman_active": true, "kinetic_energy": "Hg 70%, Te 28%"}, {"frequency_cm-1": 41, "symmetry": "A2", "relative_intensity": null, "raman_active": true, "kinetic_energy": "Hg 55%, Te 39%"}, {"frequency_cm-1": 46, "symmetry": "B2 (∥ b)", "relative_intensity": 2, "raman_active": true, "kinetic_energy": "Hg 51%, Te 42%"}, {"frequency_cm-1": 48, "symmetry": "A1 (∥ c)", "relative_intensity": 9, "raman_active": true, "kinetic_energy": "Te 67%, Hg 19%"}, {"frequency_cm-1": 87, "symmetry": "B2 (∥ b)", "relative_intensity": 13, "raman_active": true, "kinetic_energy": "Hg 61%, Te 36%"}, {"frequency_cm-1": 93, "symmetry": "B1 (∥ a)", "relative_intensity": 24, "raman_active": true, "kinetic_energy": "Hg 54%, Te 42%", "motion": "stretches Hg–Te"}, {"frequency_cm-1": 96, "symmetry": "A2", "relative_intensity": null, "raman_active": true, "kinetic_energy": "Te 51%, Hg 44%", "motion": "stretches Hg–Te"}, {"frequency_cm-1": 98, "symmetry": "A1 (∥ c)", "relative_intensity": 12, "raman_active": true, "kinetic_energy": "Te 56%, Hg 40%", "motion": "stretches Hg–Te"}, {"frequency_cm-1": 108, "symmetry": "B2 (∥ b)", "relative_intensity": 14, "raman_active": true, "kinetic_energy": "Te 72%, Hg 23%", "motion": "stretches Hg–Te"}, {"frequency_cm-1": 117, "symmetry": "B2 (∥ b)", "relative_intensity": 25, "raman_active": true, "kinetic_energy": "Te 89%", "motion": "stretches Hg–Te"}, {"frequency_cm-1": 117, "symmetry": "A1 (∥ c)", "relative_intensity": 0, "raman_active": true, "kinetic_energy": "Te 89%", "motion": "stretches Hg–Te"}, {"frequency_cm-1": 118, "symmetry": "A2", "relative_intensity": null, "raman_active": true, "kinetic_energy": "Te 86%", "motion": "stretches Hg–Te"}, {"frequency_cm-1": 119, "symmetry": "B1 (∥ a)", "relative_intensity": 24, "raman_active": true, "kinetic_energy": "Te 88%", "motion": "stretches Hg–Te"}, {"frequency_cm-1": 120, "symmetry": "A1 (∥ c)", "relative_intensity": 61, "raman_active": true, "kinetic_energy": "Te 76%, Hg 23%", "motion": "stretches Hg–Te"}, {"frequency_cm-1": 127, "symmetry": "A2", "relative_intensity": null, "raman_active": true, "kinetic_energy": "Te 80%, Hg 20%", "motion": "stretches Hg–Te"}, {"frequency_cm-1": 128, "symmetry": "B2 (∥ b)", "relative_intensity": 18, "raman_active": true, "kinetic_energy": "Te 76%, Hg 23%", "motion": "stretches Hg–Te"}, {"frequency_cm-1": 129, "symmetry": "B1 (∥ a)", "relative_intensity": 15, "raman_active": true, "kinetic_energy": "Te 80%, Hg 19%", "motion": "stretches Hg–Te"}, {"frequency_cm-1": 134, "symmetry": "A2", "relative_intensity": null, "raman_active": true, "kinetic_energy": "Te 81%, Hg 19%", "motion": "stretches Hg–Te"}, {"frequency_cm-1": 137, "symmetry": "A1 (∥ c)", "relative_intensity": 2, "raman_active": true, "kinetic_energy": "Te 80%, Hg 19%", "motion": "stretches Hg–Te"}, {"frequency_cm-1": 137, "symmetry": "B1 (∥ a)", "relative_intensity": 5, "raman_active": true, "kinetic_energy": "Te 82%, Hg 18%", "motion": "stretches Hg–Te"}, {"frequency_cm-1": 137, "symmetry": "B2 (∥ b)", "relative_intensity": 0, "raman_active": true, "kinetic_energy": "Te 89%", "motion": "stretches Hg–Te"}, {"frequency_cm-1": 243, "symmetry": "A1 (∥ c)", "relative_intensity": 0, "raman_active": true, "kinetic_energy": "Mg 87%", "motion": "stretches Mg–Te"}, {"frequency_cm-1": 245, "symmetry": "B1 (∥ a)", "relative_intensity": 99, "raman_active": true, "kinetic_energy": "Mg 86%", "motion": "stretches Mg–Te"}, {"frequency_cm-1": 245, "symmetry": "A2", "relative_intensity": null, "raman_active": true, "kinetic_energy": "Mg 87%", "motion": "stretches Mg–Te"}, {"frequency_cm-1": 249, "symmetry": "B2 (∥ b)", "relative_intensity": 92, "raman_active": true, "kinetic_energy": "Mg 87%", "motion": "stretches Mg–Te"}, {"frequency_cm-1": 250, "symmetry": "A1 (∥ c)", "relative_intensity": 100, "raman_active": true, "kinetic_energy": "Mg 85%", "motion": "stretches Mg–Te"}, {"frequency_cm-1": 255, "symmetry": "B2 (∥ b)", "relative_intensity": 8, "raman_active": true, "kinetic_energy": "Mg 92%", "motion": "stretches Mg–Te"}]}, "structure": {"cell": {"a": 13.738, "b": 7.936, "c": 7.547}, "sites": [["Mg", "4a", 0, 0.1654, 0], ["Hg", "8b", 0.167, 0.3314, 0.4991], ["Te", "4a", 0, 0.1616, 0.3684], ["Te", "8b", 0.1642, 0.3326, 0.8743]], "relaxed_in": "r²SCAN+rVV10", "starting_structure": "a calculated one from the Open Quantum Materials Database"}, "ground_state": {"method": "r²SCAN+rVV10", "program": "dft", "energy_above_hull_meV_per_atom": 18, "magnetic_order": "none"}, "notes_on_the_results": {"notes": ["The second strongest line, at 245 cm⁻¹, is 99% as strong as the strongest, so a small error could make them change places.", "The Born charges, as means over directions and each element's atoms, are 1.93 for Mg, 2.66 for Hg and −2.41 for Te.", "The lowest vibration at Γ, at 17 cm⁻¹, is too near zero to tell whether the crystal would distort."]}, "run_times": {"this_property": ["r²SCAN+rVV10 finite-difference Γ-point phonons with their ground state (12 atoms, 90 k-points): 7.8 min on 16 vCPUs (Intel Xeon).", "r²SCAN DFPT permittivity and Born charges with their ground state (12 atoms, 90 k-points, further k-points of its own for the field's response): 1.9 min on 16 vCPUs (AMD EPYC).", "Together these used 2.6 vCPU-hours."]}}